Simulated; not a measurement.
{"formula": "Ba6PdAg", "space_group": "R-3", "property": "Bader charges", "method": {"name": "r²SCAN, with Bader's analysis of the density", "program": "our DFT code", "known_error": "In our tests on over 100 crystals, our DFT code's and VASP's mean charges of an element differed by 0.01 e in the median, and by about 0.3 e at most, in perchlorates, where our DFT code's match a calculation with all the electrons."}, "notes": ["A Bader charge is not an oxidation state: in a salt it's usually smaller, and in an alloy it also counts how the atoms share the space.", "Our own script averages the atoms' charges, and gives any maximum of the density on a bond between two like atoms of a non-metal or metalloid to those atoms.", "The remaining notes are on the crystal's structure and ground state.", "r²SCAN can give a metal moments that are too large, or that the real one lacks, and can choose the wrong order."], "caution": "Some of these results are doubtful; see the notes after them.", "structure": {"cell": {"a": 8.038, "c": 23.064}, "sites": [["Ba", "18f", -0.0008, 0.3209, 0.9192], ["Pd", "3a", 0, 0, 0], ["Ag", "3b", 0, 0, 0.5]], "relaxed_in": "r²SCAN", "starting_structure": "a calculated one from the Alexandria database"}, "values": {"mean_charges_e": null}, "ground_state": {"method": "r²SCAN", "program": "our DFT code", "energy_above_hull_meV_per_atom": 16, "magnetic_order": "ferromagnetic", "kind_of_order_is_decided_in_this_method": false}, "notes_on_the_results": {"notes": ["A run for this analysis departs from the ground state's: a moment differs by 0.33 μB. So one of the two isn't converged, or they are in different states. For that reason its figures, which follow, don't count as the crystal's values.", "Bader charges, in e, as each element's mean: Ba +0.61, Pd −1.96 and Ag −1.72.", "The atoms' regions have mean volumes, in Å³, of: Ba 53.8, Pd 50.4 and Ag 57.0.", "The remaining notes are on the crystal's structure and ground state.", "The magnetic order is undecided, since no order with opposed spins was tried."]}, "run_times": {"this_property": ["Our DFT code, r²SCAN single point with Bader charges, 2 runs (8 atoms, 6×6×6 k-mesh, spin-polarised): 60 to 62 s each on 16 vCPUs (AMD EPYC)."]}}